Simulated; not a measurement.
{"material": "monolayer SnS on ZrN(100)", "family": "contacts to monolayer semiconductors", "design": {"channel": "SnS", "contact": "ZrN", "face": null}, "system": "monolayer SnS on ZrN(100)", "channel": "SnS", "contact": "ZrN", "contact_structure": "rock salt", "contact_face": "(100)", "method": "One unstrained sheet on a slab of the contact, relaxed in r²SCAN+rVV10 by our DFT code, with 0.1 eV of Gaussian smearing, from a structure that the learned potential PET-MAD had chosen and relaxed. The free sheet's HSE06 band edges, with spin–orbit shifts from r²SCAN in VASP, are placed by the electrostatic potential at the sheet's innermost atoms. The values are the cells' weighted mean.", "check_against_measurements": {"summary": "Against published spectra of 18 monolayers on clean conductors (such as those of Bruix et al.), hole barriers were 0.20 eV off (root mean square, and 0.64 at worst), and the change from one channel to another 0.13 eV off, while three monolayer transistors' electron barriers (Xing et al. and Liu et al.) were 0.16 to 0.63 eV under the calculated ones. The change from one contact to another is much less sure: in those spectra it was 0.23 eV off, no better than predicting no change (0.20), and in devices, mostly of thicker flakes that were calculated as one sheet, it was 0.34 eV off against 0.42, a gain that rests on one laboratory's series, with only 5 of 14 large calculated changes measured at half their size or more. One more measured contact gave no result, as its relaxation didn't settle. A later comparison, with one spectrum each of MoSSe, WSSe, PtTe₂, phosphorene, arsenene and PbI₂ (such as that of Sakano et al.), was worse: their hole barriers were 0.38 eV off (0.73 for phosphorene), and a change of channel 0.41 eV, against 0.73 for predicting none. Beyond those, only the dichalcogenides of Mo and W, PtSe₂, InSe and GaSe were compared. The other properties, the metallic compounds and most of the other contacts weren't.", "properties": {"electron barrier": {"bar": "missed, with an error of 0.23 eV in a change of contact in spectra, against 0.20 for predicting no change, though it met the bar in devices and, over all the spectra, for a change of channel", "least_change_taken_as_resolved": "0.45 eV"}, "hole barrier": {"bar": "missed, with an error of 0.23 eV in a change of contact in spectra, against 0.20 for predicting no change, though it met the bar in devices and, over all the spectra, for a change of channel", "least_change_taken_as_resolved": "0.45 eV"}}, "failed": {"a barrier's change between two contacts, against spectra": "an error in a change of 0.23 eV, against a bar of 0.40 and 0.20 for predicting no change, though it beat that against devices"}}, "limits": "This is an ideal, clean and static contact to an undoped sheet, unlike a metal that is evaporated straight onto one. The free sheet's edges are moved rigidly, which leaves out the contact's screening of the gap and the mixing of their states. Barriers read from transistors can be far lower. Only pure Fe, Co and Ni have spin, and no charge density wave is looked for. The sheet can shift one thin slab's work function by up to about 0.3 eV.", "caution": "Some of these results are doubtful; see the notes after them.", "definitions": "The electron barrier is the sheet's conduction edge less the Fermi level, and the hole barrier the Fermi level less its valence edge. The spacing is between the two facing planes of atoms. The work of separation parts the two without letting either relax.", "free_sheet": {"structure": "puckered", "lattice_A": [3.959, 4.351], "ionisation_energy_eV": 5.134, "electron_affinity_eV": 2.996}, "values": {"electron_barrier_eV": 0.186, "hole_barrier_eV": 1.952, "work_function_of_slab_underside_eV": 2.215, "vacuum_level_change_on_adding_sheet_eV": 1.125, "rigid_work_of_separation_J_per_m2": 0.991, "spacing_between_outer_planes_A": 2.948}, "cells": [{"contact_thickness": "4 planes", "contact_strains": [0.016, -0.0288], "area_A2": 103.35, "weight": 0.5, "values": {"electron_barrier_eV": 0.206, "hole_barrier_eV": 1.932, "work_function_of_slab_underside_eV": 2.212, "vacuum_level_change_on_adding_sheet_eV": 1.162, "rigid_work_of_separation_J_per_m2": 1.047, "spacing_between_outer_planes_A": 2.935}, "largest_force_eV_per_A": 0.03, "structure_from_learned_potential": {"cell_A": [[7.919, 4.351, 0.0], [-7.919, 8.701, 0.0], [0.0, 0.0, 27.153]], "symbols": ["Sn", "Sn", "S", "S", "Sn", "Sn", "S", "S", "Sn", "Sn", "S", "S", "Sn", "Sn", "S", "S", "Sn", "Sn", "S", "S", "Sn", "Sn", "S", "S", "Zr", "Zr", "Zr", "Zr", "Zr", "Zr", "Zr", "Zr", "Zr", "Zr", "N", "N", "N", "N", "N", "N", "N", "N", "N", "N", "Zr", "Zr", "Zr", "Zr", "Zr", "Zr", "Zr", "Zr", "Zr", "Zr", "N", "N", "N", "N", "N", "N", "N", "N", "N", "N", "Zr", "Zr", "Zr", "Zr", "Zr", "Zr", "Zr", "Zr", "Zr", "Zr", "N", "N", "N", "N", "N", "N", "N", "N", "N", "N", "Zr", "Zr", "Zr", "Zr", "Zr", "Zr", "Zr", "Zr", "Zr", "Zr", "N", "N", "N", "N", "N", "N", "N", "N", "N", "N"], "positions_A": [[2.363, 7.75, 17.039], [4.373, 9.588, 20.153], [2.712, 7.595, 19.591], [4.376, 10.124, 17.646], [2.504, 11.786, 16.978], [4.305, 14.38, 19.61], [2.432, 12.492, 19.413], [4.287, 14.844, 16.95], [6.427, 3.413, 16.889], [8.317, 5.4, 19.827], [6.675, 3.317, 19.497], [8.277, 5.901, 17.258], [6.292, 7.597, 16.961], [8.264, 9.898, 19.971], [6.375, 8.02, 19.516], [8.273, 10.34, 17.403], [6.246, 11.902, 17.039], [8.271, 14.299, 19.838], [6.247, 12.608, 19.485], [8.643, 14.199, 17.26], [10.148, 7.865, 16.979], [12.26, 9.846, 19.7], [10.2, 8.179, 19.59], [12.558, 9.797, 17.003], [-4.767, 7.825, 13.913], [-2.361, 3.93, 13.907], [-1.588, 6.978, 13.901], [-0.779, 10.003, 13.897], [-0.001, 0.008, 13.911], [0.8, 3.046, 13.899], [1.58, 6.091, 13.896], [2.381, 9.124, 13.897], [3.969, 2.154, 13.955], [4.738, 5.237, 13.949], [5.915, 3.26, 13.963], [0.397, 8.049, 13.981], [1.178, 11.085, 13.959], [1.976, 1.088, 13.975], [2.79, 4.139, 13.968], [3.586, 7.172, 13.953], [-3.558, 5.869, 13.997], [-2.778, 8.922, 13.943], [-1.176, 1.948, 13.973], [-0.385, 5.014, 13.972], [1.188, 11.094, 11.639], [3.563, 7.178, 11.639], [-3.563, 5.873, 11.639], [-2.772, 8.919, 11.639], [-1.98, 11.964, 11.639], [-1.188, 1.958, 11.639], [-0.396, 5.003, 11.639], [0.396, 8.049, 11.639], [1.98, 1.088, 11.639], [2.772, 4.133, 11.639], [-3.959, 10.877, 11.749], [-1.584, 6.961, 11.749], [-0.792, 10.006, 11.749], [7.919, 4.351, 11.749], [0.792, 3.045, 11.749], [1.584, 6.091, 11.749], [2.376, 9.136, 11.749], [-4.751, 7.831, 11.749], [4.751, 5.221, 11.749], [-2.376, 3.916, 11.749], [-0.792, 10.006, 9.409], [1.584, 6.091, 9.409], [2.376, 9.136, 9.409], [-4.751, 7.831, 9.409], [-3.959, 10.877, 9.409], [4.751, 5.221, 9.409], [-2.376, 3.916, 9.409], [-1.584, 6.961, 9.409], [0.0, 13.052, 9.409], [0.792, 3.045, 9.409], [-5.939, 9.789, 9.331], [-3.563, 5.873, 9.331], [-2.772, 8.919, 9.331], [5.939, 3.263, 9.331], [-1.188, 1.958, 9.331], [-0.396, 5.003, 9.331], [0.396, 8.049, 9.331], [1.188, 11.094, 9.331], [2.772, 4.133, 9.331], [3.563, 7.178, 9.331], [-2.772, 8.919, 7.194], [-0.396, 5.003, 7.194], [0.396, 8.049, 7.194], [1.188, 11.094, 7.194], [-5.939, 9.789, 7.194], [2.772, 4.133, 7.194], [3.563, 7.178, 7.194], [-3.563, 5.873, 7.194], [-1.98, 11.964, 7.194], [-1.188, 1.958, 7.194], [-7.919, 8.701, 7.0], [2.376, 9.136, 7.0], [-4.751, 7.831, 7.0], [3.959, 2.175, 7.0], [4.751, 5.221, 7.0], [-2.376, 3.916, 7.0], [-1.584, 6.961, 7.0], [-0.792, 10.006, 7.0], [0.792, 3.045, 7.0], [1.584, 6.091, 7.0]]}, "structure_after_dft": {"cell_A": [[7.919, 4.351, 0.0], [-7.919, 8.701, 0.0], [0.0, 0.0, 27.153]], "symbols": ["Sn", "Sn", "S", "S", "Sn", "Sn", "S", "S", "Sn", "Sn", "S", "S", "Sn", "Sn", "S", "S", "Sn", "Sn", "S", "S", "Sn", "Sn", "S", "S", "Zr", "Zr", "Zr", "Zr", "Zr", "Zr", "Zr", "Zr", "Zr", "Zr", "N", "N", "N", "N", "N", "N", "N", "N", "N", "N", "Zr", "Zr", "Zr", "Zr", "Zr", "Zr", "Zr", "Zr", "Zr", "Zr", "N", "N", "N", "N", "N", "N", "N", "N", "N", "N", "Zr", "Zr", "Zr", "Zr", "Zr", "Zr", "Zr", "Zr", "Zr", "Zr", "N", "N", "N", "N", "N", "N", "N", "N", "N", "N", "Zr", "Zr", "Zr", "Zr", "Zr", "Zr", "Zr", "Zr", "Zr", "Zr", "N", "N", "N", "N", "N", "N", "N", "N", "N", "N"], "positions_A": [[2.44, 7.712, 16.929], [4.37, 9.523, 20.09], [2.671, 7.569, 19.536], [4.342, 10.128, 17.608], [2.419, 11.729, 16.884], [4.273, 14.384, 19.53], [2.421, 12.499, 19.312], [4.354, 14.814, 16.843], [6.428, 3.454, 16.804], [8.311, 5.392, 19.747], [6.638, 3.34, 19.38], [8.295, 5.928, 17.151], [6.293, 7.594, 16.903], [8.251, 9.883, 19.825], [6.381, 7.96, 19.428], [8.285, 10.356, 17.232], [6.166, 11.925, 17.011], [8.242, 14.303, 19.693], [6.226, 12.609, 19.435], [8.587, 14.149, 17.114], [10.146, 7.89, 16.853], [12.188, 9.847, 19.731], [10.198, 8.171, 19.487], [12.512, 9.85, 16.939], [-4.778, 7.822, 13.967], [-2.358, 3.942, 13.96], [-1.592, 6.986, 13.948], [-0.758, 9.999, 13.96], [0.005, 0.003, 13.989], [0.798, 3.034, 13.966], [1.554, 6.092, 13.968], [2.382, 9.123, 13.97], [3.962, 2.142, 13.999], [4.73, 5.239, 13.994], [5.902, 3.252, 13.951], [0.382, 8.052, 13.971], [1.176, 11.079, 13.947], [1.98, 1.083, 13.973], [2.803, 4.156, 13.942], [3.592, 7.172, 13.933], [-3.552, 5.858, 13.97], [-2.778, 8.921, 13.928], [-1.19, 1.956, 13.97], [-0.396, 5.023, 13.954], [1.188, 11.094, 11.664], [3.563, 7.178, 11.664], [-3.563, 5.873, 11.664], [-2.772, 8.919, 11.664], [-1.98, 11.964, 11.664], [-1.188, 1.958, 11.664], [-0.396, 5.003, 11.664], [0.396, 8.049, 11.664], [1.98, 1.088, 11.664], [2.772, 4.133, 11.664], [-3.959, 10.877, 11.782], [-1.584, 6.961, 11.782], [-0.792, 10.006, 11.782], [7.919, 4.351, 11.782], [0.792, 3.045, 11.782], [1.584, 6.091, 11.782], [2.376, 9.136, 11.782], [-4.751, 7.831, 11.782], [4.751, 5.221, 11.782], [-2.376, 3.916, 11.782], [-0.792, 10.006, 9.452], [1.584, 6.091, 9.452], [2.376, 9.136, 9.452], [-4.751, 7.831, 9.452], [-3.959, 10.877, 9.452], [4.751, 5.221, 9.452], [-2.376, 3.916, 9.452], [-1.584, 6.961, 9.452], [0.0, 13.052, 9.452], [0.792, 3.045, 9.452], [-5.939, 9.789, 9.368], [-3.563, 5.873, 9.368], [-2.772, 8.919, 9.368], [5.939, 3.263, 9.368], [-1.188, 1.958, 9.368], [-0.396, 5.003, 9.368], [0.396, 8.049, 9.368], [1.188, 11.094, 9.368], [2.772, 4.133, 9.368], [3.563, 7.178, 9.368], [-2.772, 8.919, 7.232], [-0.396, 5.003, 7.232], [0.396, 8.049, 7.232], [1.188, 11.094, 7.232], [-5.939, 9.789, 7.232], [2.772, 4.133, 7.232], [3.563, 7.178, 7.232], [-3.563, 5.873, 7.232], [-1.98, 11.964, 7.232], [-1.188, 1.958, 7.232], [-7.919, 8.701, 7.077], [2.376, 9.136, 7.077], [-4.751, 7.831, 7.077], [3.959, 2.175, 7.077], [4.751, 5.221, 7.077], [-2.376, 3.916, 7.077], [-1.584, 6.961, 7.077], [-0.792, 10.006, 7.077], [0.792, 3.045, 7.077], [1.584, 6.091, 7.077]]}}, {"contact_thickness": "5 planes", "contact_strains": [0.016, -0.0288], "area_A2": 103.35, "weight": 0.5, "values": {"electron_barrier_eV": 0.166, "hole_barrier_eV": 1.972, "work_function_of_slab_underside_eV": 2.219, "vacuum_level_change_on_adding_sheet_eV": 1.087, "rigid_work_of_separation_J_per_m2": 0.935, "spacing_between_outer_planes_A": 2.961}, "largest_force_eV_per_A": 0.035, "structure_from_learned_potential": {"cell_A": [[7.919, 4.351, 0.0], [-7.919, 8.701, 0.0], [0.0, 0.0, 29.47]], "symbols": ["Sn", "Sn", "S", "S", "Sn", "Sn", "S", "S", "Sn", "Sn", "S", "S", "Sn", "Sn", "S", "S", "Sn", "Sn", "S", "S", "Sn", "Sn", "S", "S", "Zr", "Zr", "Zr", "Zr", "Zr", "Zr", "Zr", "Zr", "Zr", "Zr", "N", "N", "N", "N", "N", "N", "N", "N", "N", "N", "Zr", "Zr", "Zr", "Zr", "Zr", "Zr", "Zr", "Zr", "Zr", "Zr", "N", "N", "N", "N", "N", "N", "N", "N", "N", "N", "Zr", "Zr", "Zr", "Zr", "Zr", "Zr", "Zr", "Zr", "Zr", "Zr", "N", "N", "N", "N", "N", "N", "N", "N", "N", "N", "Zr", "Zr", "Zr", "Zr", "Zr", "Zr", "Zr", "Zr", "Zr", "Zr", "N", "N", "N", "N", "N", "N", "N", "N", "N", "N", "Zr", "Zr", "Zr", "Zr", "Zr", "Zr", "Zr", "Zr", "Zr", "Zr", "N", "N", "N", "N", "N", "N", "N", "N", "N", "N"], "positions_A": [[2.371, 7.755, 19.361], [4.384, 9.59, 22.47], [2.718, 7.602, 21.913], [4.386, 10.125, 19.964], [2.515, 11.787, 19.292], [4.313, 14.379, 21.926], [2.439, 12.492, 21.725], [4.294, 14.848, 19.268], [6.429, 3.418, 19.208], [8.324, 5.404, 22.141], [6.679, 3.322, 21.817], [8.283, 5.903, 19.572], [6.297, 7.596, 19.274], [8.272, 9.895, 22.287], [6.383, 8.02, 21.828], [8.286, 10.341, 19.72], [6.256, 11.898, 19.353], [8.276, 14.304, 22.154], [6.255, 12.61, 21.796], [8.65, 14.206, 19.578], [10.158, 7.866, 19.298], [12.266, 9.851, 22.02], [10.21, 8.181, 21.913], [12.564, 9.8, 19.323], [-4.768, 7.825, 16.222], [-2.361, 3.929, 16.215], [-1.588, 6.978, 16.209], [-0.779, 10.003, 16.203], [-0.002, 0.008, 16.218], [0.8, 3.045, 16.206], [1.579, 6.09, 16.203], [2.38, 9.124, 16.204], [3.969, 2.155, 16.265], [4.737, 5.236, 16.258], [5.915, 3.26, 16.289], [0.398, 8.049, 16.305], [1.178, 11.085, 16.283], [1.977, 1.087, 16.297], [2.789, 4.139, 16.294], [3.586, 7.173, 16.276], [-3.558, 5.869, 16.318], [-2.779, 8.921, 16.265], [-1.176, 1.948, 16.296], [-0.386, 5.014, 16.295], [1.188, 11.094, 13.972], [3.563, 7.178, 13.972], [-3.563, 5.873, 13.972], [-2.772, 8.919, 13.972], [-1.98, 11.964, 13.972], [-1.188, 1.958, 13.972], [-0.396, 5.003, 13.972], [0.396, 8.049, 13.972], [1.98, 1.088, 13.972], [2.772, 4.133, 13.972], [-3.959, 10.877, 14.028], [-1.584, 6.961, 14.028], [-0.792, 10.006, 14.028], [7.919, 4.351, 14.028], [0.792, 3.045, 14.028], [1.584, 6.091, 14.028], [2.376, 9.136, 14.028], [-4.751, 7.831, 14.028], [4.751, 5.221, 14.028], [-2.376, 3.916, 14.028], [-0.792, 10.006, 11.685], [1.584, 6.091, 11.685], [2.376, 9.136, 11.685], [-4.751, 7.831, 11.685], [-3.959, 10.877, 11.685], [4.751, 5.221, 11.685], [-2.376, 3.916, 11.685], [-1.584, 6.961, 11.685], [0.0, 13.052, 11.685], [0.792, 3.045, 11.685], [-5.939, 9.789, 11.685], [-3.563, 5.873, 11.685], [-2.772, 8.919, 11.685], [5.939, 3.263, 11.685], [-1.188, 1.958, 11.685], [-0.396, 5.003, 11.685], [0.396, 8.049, 11.685], [1.188, 11.094, 11.685], [2.772, 4.133, 11.685], [3.563, 7.178, 11.685], [-2.772, 8.919, 9.403], [-0.396, 5.003, 9.403], [0.396, 8.049, 9.403], [1.188, 11.094, 9.403], [-5.939, 9.789, 9.403], [2.772, 4.133, 9.403], [3.563, 7.178, 9.403], [-3.563, 5.873, 9.403], [-1.98, 11.964, 9.403], [-1.188, 1.958, 9.403], [-7.919, 8.701, 9.369], [2.376, 9.136, 9.369], [-4.751, 7.831, 9.369], [3.959, 2.175, 9.369], [4.751, 5.221, 9.369], [-2.376, 3.916, 9.369], [-1.584, 6.961, 9.369], [-0.792, 10.006, 9.369], [0.792, 3.045, 9.369], [1.584, 6.091, 9.369], [-4.751, 7.831, 7.204], [-2.376, 3.916, 7.204], [-1.584, 6.961, 7.204], [-0.792, 10.006, 7.204], [-7.919, 8.701, 7.204], [0.792, 3.045, 7.204], [1.584, 6.091, 7.204], [2.376, 9.136, 7.204], [-3.959, 10.877, 7.204], [4.751, 5.221, 7.204], [-1.98, 11.964, 7.0], [0.396, 8.049, 7.0], [1.188, 11.094, 7.0], [-5.939, 9.789, 7.0], [2.772, 4.133, 7.0], [3.563, 7.178, 7.0], [-3.563, 5.873, 7.0], [-2.772, 8.919, 7.0], [-1.188, 1.958, 7.0], [-0.396, 5.003, 7.0]]}, "structure_after_dft": {"cell_A": [[7.919, 4.351, 0.0], [-7.919, 8.701, 0.0], [0.0, 0.0, 29.47]], "symbols": ["Sn", "Sn", "S", "S", "Sn", "Sn", "S", "S", "Sn", "Sn", "S", "S", "Sn", "Sn", "S", "S", "Sn", "Sn", "S", "S", "Sn", "Sn", "S", "S", "Zr", "Zr", "Zr", "Zr", "Zr", "Zr", "Zr", "Zr", "Zr", "Zr", "N", "N", "N", "N", "N", "N", "N", "N", "N", "N", "Zr", "Zr", "Zr", "Zr", "Zr", "Zr", "Zr", "Zr", "Zr", "Zr", "N", "N", "N", "N", "N", "N", "N", "N", "N", "N", "Zr", "Zr", "Zr", "Zr", "Zr", "Zr", "Zr", "Zr", "Zr", "Zr", "N", "N", "N", "N", "N", "N", "N", "N", "N", "N", "Zr", "Zr", "Zr", "Zr", "Zr", "Zr", "Zr", "Zr", "Zr", "Zr", "N", "N", "N", "N", "N", "N", "N", "N", "N", "N", "Zr", "Zr", "Zr", "Zr", "Zr", "Zr", "Zr", "Zr", "Zr", "Zr", "N", "N", "N", "N", "N", "N", "N", "N", "N", "N"], "positions_A": [[2.414, 7.766, 19.269], [4.395, 9.569, 22.376], [2.691, 7.609, 21.862], [4.377, 10.13, 19.871], [2.468, 11.749, 19.208], [4.27, 14.365, 21.865], [2.414, 12.47, 21.647], [4.318, 14.795, 19.198], [6.397, 3.432, 19.13], [8.302, 5.371, 22.09], [6.615, 3.336, 21.734], [8.296, 5.918, 19.518], [6.317, 7.572, 19.192], [8.266, 9.883, 22.142], [6.395, 7.992, 21.727], [8.314, 10.362, 19.565], [6.213, 11.939, 19.303], [8.238, 14.314, 22.059], [6.238, 12.599, 21.737], [8.608, 14.194, 19.488], [10.158, 7.866, 19.187], [12.214, 9.867, 22.008], [10.226, 8.176, 21.81], [12.534, 9.828, 19.265], [-4.774, 7.827, 16.232], [-2.357, 3.938, 16.23], [-1.593, 6.987, 16.216], [-0.763, 9.998, 16.216], [0.002, 0.003, 16.235], [0.798, 3.037, 16.222], [1.555, 6.091, 16.226], [2.383, 9.12, 16.223], [3.972, 2.145, 16.265], [4.726, 5.242, 16.263], [5.915, 3.254, 16.28], [0.386, 8.053, 16.288], [1.176, 11.086, 16.27], [1.98, 1.083, 16.287], [2.792, 4.151, 16.268], [3.581, 7.172, 16.255], [-3.558, 5.863, 16.287], [-2.776, 8.924, 16.25], [-1.184, 1.951, 16.286], [-0.392, 5.017, 16.271], [1.188, 11.094, 13.984], [3.563, 7.178, 13.984], [-3.563, 5.873, 13.984], [-2.772, 8.919, 13.984], [-1.98, 11.964, 13.984], [-1.188, 1.958, 13.984], [-0.396, 5.003, 13.984], [0.396, 8.049, 13.984], [1.98, 1.088, 13.984], [2.772, 4.133, 13.984], [-3.959, 10.877, 14.011], [-1.584, 6.961, 14.011], [-0.792, 10.006, 14.011], [7.919, 4.351, 14.011], [0.792, 3.045, 14.011], [1.584, 6.091, 14.011], [2.376, 9.136, 14.011], [-4.751, 7.831, 14.011], [4.751, 5.221, 14.011], [-2.376, 3.916, 14.011], [-0.792, 10.006, 11.688], [1.584, 6.091, 11.688], [2.376, 9.136, 11.688], [-4.751, 7.831, 11.688], [-3.959, 10.877, 11.688], [4.751, 5.221, 11.688], [-2.376, 3.916, 11.688], [-1.584, 6.961, 11.688], [0.0, 13.052, 11.688], [0.792, 3.045, 11.688], [-5.939, 9.789, 11.706], [-3.563, 5.873, 11.706], [-2.772, 8.919, 11.706], [5.939, 3.263, 11.706], [-1.188, 1.958, 11.706], [-0.396, 5.003, 11.706], [0.396, 8.049, 11.706], [1.188, 11.094, 11.706], [2.772, 4.133, 11.706], [3.563, 7.178, 11.706], [-2.772, 8.919, 9.425], [-0.396, 5.003, 9.425], [0.396, 8.049, 9.425], [1.188, 11.094, 9.425], [-5.939, 9.789, 9.425], [2.772, 4.133, 9.425], [3.563, 7.178, 9.425], [-3.563, 5.873, 9.425], [-1.98, 11.964, 9.425], [-1.188, 1.958, 9.425], [-7.919, 8.701, 9.401], [2.376, 9.136, 9.401], [-4.751, 7.831, 9.401], [3.959, 2.175, 9.401], [4.751, 5.221, 9.401], [-2.376, 3.916, 9.401], [-1.584, 6.961, 9.401], [-0.792, 10.006, 9.401], [0.792, 3.045, 9.401], [1.584, 6.091, 9.401], [-4.751, 7.831, 7.231], [-2.376, 3.916, 7.231], [-1.584, 6.961, 7.231], [-0.792, 10.006, 7.231], [-7.919, 8.701, 7.231], [0.792, 3.045, 7.231], [1.584, 6.091, 7.231], [2.376, 9.136, 7.231], [-3.959, 10.877, 7.231], [4.751, 5.221, 7.231], [-1.98, 11.964, 7.06], [0.396, 8.049, 7.06], [1.188, 11.094, 7.06], [-5.939, 9.789, 7.06], [2.772, 4.133, 7.06], [3.563, 7.178, 7.06], [-3.563, 5.873, 7.06], [-2.772, 8.919, 7.06], [-1.188, 1.958, 7.06], [-0.396, 5.003, 7.06]]}}], "notes_on_the_results": {"notes": ["some of the sheet's atoms lie about a bond's length from the contact's, so mixed states may lie in its gap"]}, "run_times": ["starting structure from the learned potential PET-MAD, 2 runs (104 to 124 atoms): 69 to 78 s each on 16 vCPUs (AMD EPYC).", "r²SCAN+rVV10 relaxation in our DFT code, 2 runs (104 to 124 atoms): 144 to 168 s each on 60 vCPUs (AMD EPYC).", "r²SCAN+rVV10 single point in our DFT code, 2 runs (104 to 124 atoms): 104 to 183 s each on 60 vCPUs (AMD EPYC).", "r²SCAN+rVV10 single points on the whole and its two parts in our DFT code, 2 runs (104 to 124 atoms): 145 to 160 s each on 60 vCPUs (AMD EPYC)."]}